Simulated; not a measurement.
{"formula": "Cs2Gd2SeS3", "space_group": "P3m1", "property": "Bader charges", "method": {"name": "r²SCAN+rVV10, with Bader's analysis of the density", "program": "our DFT code", "known_error": "In our tests on over 100 crystals, our DFT code's and VASP's mean charges of an element differed by 0.01 e in the median, and by about 0.3 e at most, in perchlorates, where our DFT code's match a calculation with all the electrons."}, "notes": ["A Bader charge is not an oxidation state: in a salt it's usually smaller, and in an alloy it also counts how the atoms share the space.", "Our own script averages the atoms' charges, and gives any maximum of the density on a bond between two like atoms of a non-metal or metalloid to those atoms.", "The remaining notes are on the crystal's structure and ground state.", "The gap in r²SCAN+rVV10 is typically 20 to 30% too narrow, by our tests.", "r²SCAN+rVV10 can choose the wrong magnetic order, or give one to a crystal that really has none."], "values": {"mean_charges_e": {"Cs": 0.78, "Gd": 1.93, "Se": -1.31, "S": -1.37}, "mean_basin_volumes_Å3": {"Cs": 35.8, "Gd": 17.2, "Se": 36.0, "S": 32.7}}, "structure": {"cell": {"a": 4.14, "c": 16.174}, "sites": [["Cs", "1a", 0, 0, 0], ["Cs", "1b", "1/3", "2/3", 0.4927], ["Gd", "1c", "2/3", "1/3", 0.2462], ["Gd", "1c", "2/3", "1/3", 0.7539], ["Se", "1a", 0, 0, 0.6534], ["S", "1a", 0, 0, 0.3366], ["S", "1b", "1/3", "2/3", 0.1554], ["S", "1b", "1/3", "2/3", 0.8437]], "relaxed_in": "r²SCAN+rVV10", "starting_structure": "a calculated one from the Open Quantum Materials Database"}, "ground_state": {"method": "r²SCAN+rVV10", "program": "our DFT code", "energy_above_hull_meV_per_atom": 3, "magnetic_order": "antiferromagnetic"}, "run_times": {"this_property": ["Our DFT code, r²SCAN+rVV10 single point with Bader charges (16 atoms, 144 k-points, spin-polarised): 3.0 min on 16 vCPUs (Intel Xeon)."]}}